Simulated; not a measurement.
{"formula": "Ba2HfTiO6", "space_group": "P4mm", "property": "electronic permittivity and Born charges", "method": {"name": "HSE06 perturbation theory, with the ions held, on the structure from r²SCAN", "program": "dft", "known_error": "In our tests of HSE06 on 19 crystals without moments, the electronic permittivity was typically 2% from the measured one, and at worst 35% too low."}, "notes": ["The indices and the reflectance, at normal incidence, hold well below the gap and above the vibrations, and the polarisability is by Clausius and Mossotti's relation. A single permittivity is a mean over directions, and the single index and the reflectance follow from the mean electronic permittivity. The principal indices are listed lowest first, and the birefringence is their spread.", "Tensors have x along a and y in the plane of a and b, and a Born tensor is that of the atom at its site's listed position, with a row for each direction of the field. An element's sites are numbered in the structure's order.", "The structure's stability wasn't tested in HSE06.", "The values leave out spin–orbit coupling.", "The remaining notes are on the crystal's structure and ground state.", "The gap in r²SCAN is typically 20 to 30% too narrow, by our tests."], "values": {"electronic_permittivity": 4.46, "refractive_index": 2.11, "principal_refractive_indices": [2.079, 2.127, 2.127], "birefringence": 0.048, "reflectance_below_the_gap": 0.128, "electronic_polarisability_Å3_per_formula_unit": 17.6, "electronic_permittivity_tensor": [[4.52, 0, 0], [0, 4.52, 0], [0, 0, 4.32]], "born_charges_e": [{"site": "Ba", "mean": 2.75, "tensor": [[2.61, 0, 0], [0, 2.84, 0], [0, 0, 2.8]]}, {"site": "Hf", "mean": 5.97, "tensor": [[6.16, 0, 0], [0, 6.16, 0], [0, 0, 5.6]]}, {"site": "Ti", "mean": 5.58, "tensor": [[5.87, 0, 0], [0, 5.87, 0], [0, 0, 5.0]]}, {"site": "O1", "mean": -2.86, "tensor": [[-2.11, 0, 0], [0, -2.11, 0], [0, 0, -4.34]]}, {"site": "O2", "mean": -2.56, "tensor": [[-1.79, 0, 0], [0, -1.79, 0], [0, 0, -4.11]]}, {"site": "O3", "mean": -2.91, "tensor": [[-3.39, -1.39, -0.12], [-1.39, -3.39, -0.12], [-0.13, -0.13, -1.93]]}]}, "structure": {"cell": {"a": 5.75, "c": 4.173}, "sites": [["Ba", "2c", 0.5, 0, 0], ["Hf", "1a", 0, 0, 0.4912], ["Ti", "1b", 0.5, 0.5, 0.529], ["O", "1a", 0, 0, 0.9874], ["O", "1b", 0.5, 0.5, 0.9613], ["O", "4d", 0.257, 0.257, 0.4826]], "relaxed_in": "r²SCAN", "starting_structure": "a calculated one, made by putting other elements into a structure from the Materials Project or the Crystallography Open Database and relaxing it with the learned potential PET-OMat"}, "ground_state": {"method": "r²SCAN", "program": "dft", "energy_above_hull_meV_per_atom": 2, "magnetic_order": "none"}, "run_times": {"this_property": ["HSE06 single point (10 atoms, 45 k-points): 11 s on 16 vCPUs (AMD EPYC).", "HSE06 DFPT permittivity and Born charges with their ground state (10 atoms, 45 k-points, further k-points of its own for the field's response): 28 s on 16 vCPUs (AMD EPYC).", "Together these used 10 vCPU-minutes."]}}